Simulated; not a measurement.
{"formula": "RbBaPS4", "space_group": "Pnma", "property": "large polarons", "method": {"name": "r²SCAN+rVV10, by Fröhlich's model and Feynman's solution of it, from the band masses, the Born charges and the vibrations at Γ, with the response to a field in r²SCAN", "program": "dft", "known_error": "In our tests on six simple semiconductors and halides, the electrons' coupling lay within 20% of the value that follows from measurements in five (listed by Devreese, arXiv:cond-mat/0004497) and was half of it in CuCl (whose measured phonon we took from memory), and holes, edges of d or f bands and compounds of Pb, Bi or Po weren't tested."}, "notes": ["Masses are in electron masses, at the polar phonons' energy from each band edge, and α is the Fröhlich coupling. The model leaves out short-range forces, which can trap a carrier whatever its α.", "Here k is in the reciprocal vectors of the cell that is given.", "The remaining notes are on the crystal's structure and ground state.", "The gap in r²SCAN+rVV10 is typically 20 to 30% too narrow, by our tests."], "values": {"electron_frohlich_coupling": 3.33, "electron_polaron_binding_meV": 67, "electron_polaron_mass_m_e": 1.4, "hole_frohlich_coupling": 4.85, "hole_polaron_binding_meV": 101, "hole_polaron_mass_m_e": null, "mean_longitudinal_polar_phonon_meV": 19}, "structure": {"cell": {"a": 11.433, "b": 6.711, "c": 10.051}, "sites": [["Rb", "4c", 0.0853, 0.25, 0.1558], ["Ba", "4c", 0.1496, 0.25, 0.6041], ["P", "4c", 0.3153, 0.25, 0.892], ["S", "4c", 0.4095, 0.25, 0.0658], ["S", "4c", 0.4202, 0.25, 0.7266], ["S", "8d", 0.213, 0.0018, 0.8831]], "relaxed_in": "r²SCAN+rVV10", "starting_structure": "a calculated one from the Materials Project"}, "ground_state": {"method": "r²SCAN+rVV10", "program": "dft", "energy_above_hull_meV_per_atom": 0, "magnetic_order": "none"}, "notes_on_the_results": {"notes": ["ε∞ is 3.92 and ε₀ is 8.81, and 1/ε∞ − 1/ε₀, as a mean over directions, is 0.141. The longitudinal polar modes that screen most lie between 7 and 72 meV. One mean stands for them only roughly.", "Electrons, at Γ: the conductivity mass is 0.69, and α uses ⟨√m⟩² = 0.69. Summed over the polar modes, α is 3.33, and with a mean phonon of 19 meV the length √(ħ/2mω) is 16.9 Å. The polaron is bound by 67.3 meV, and its mass is 1.4.", "Holes, at a point near k = (0, 0, 0.33): the conductivity mass is 1.2, and α uses ⟨√m⟩² = 1.5, over 2 bands. Summed over the polar modes, α is 4.85, and with a mean phonon of 19 meV the length √(ħ/2mω) is 11.5 Å. The polaron is bound by 101 meV, and its mass is 6.8. With the band's anisotropy, the coupling adds to the polaron's mass, to first order, as α = 6.60 would in a round band. The bands' mixing, which is left out, would make the polaron heavier. By direction and band, the masses run from about 0.49 to 11 or more, so one mass stands for them only roughly. The polaron's mass counts as no value, since at so strong a coupling it rises steeply with any error in α, and the carrier may trap itself. At Γ the valence bands are within 0.04 eV of this edge, which a parabola with that conductivity mass wouldn't be, so the holes' values are rough.", "Each band within 0.12 eV of an edge is calculated out to 0.4 Å⁻¹ from it, and interpolated smoothly between the calculated directions. The conductivity mass is from the carriers' mean squared speed in those bands, by Boltzmann's weights. Their kT is set to two fifths of the phonons' energy, so that a parabolic band's current would be carried at that energy.", "For the coupling and the range of masses, a band is taken as a parabola in each direction, which understates α and the polaron's mass where it flattens further out. Where it doesn't reach the phonons' energy, the parabola is fitted where it comes nearest to that, and is rough. In the coupling, a split-off band counts by its Boltzmann factor at 300 K, or is left out if it's over 0.04 eV away and flat in some direction. A polaron's mass is the conductivity mass times the factor that Feynman's whole solution gives for the ellipsoid that best fits its band."]}, "run_times": {"this_property": ["r²SCAN+rVV10 finite-difference Γ-point phonons with their ground state (28 atoms, 24 k-points): 4.6 min on 16 vCPUs (AMD EPYC).", "r²SCAN DFPT permittivity and Born charges with their ground state (28 atoms, 24 k-points, further k-points of its own for the field's response): 83 s on 16 vCPUs (AMD EPYC).", "r²SCAN+rVV10 single point with band energies, 2 runs (28 atoms, 12 k-points): 22 s (bands at 56 k-points) and 30 s (bands at 105 k-points) on 16 vCPUs (AMD EPYC).", "Together these used 1.8 vCPU-hours."]}}